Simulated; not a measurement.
{"formula": "Fe7Al12", "space_group": "P-1", "property": "electric field gradients and quadrupole couplings", "method": {"name": "r²SCAN", "program": "dft", "known_error": "In our tests on 74 crystals, none a known magnet or with a U, 83 quadrupole couplings lay typically 10% from the measured ones, but small ones can be far off, and in four salts with nearly degenerate d orbitals Fe's Mössbauer splittings were mostly 1.6 to 3 times too large."}, "notes": ["The gradients are for atoms at rest. Vzz is the tensor's principal value of largest size. A coupling is the size of eQVzz/h, for the isotope's tabulated quadrupole moment Q (Stone, IAEA, INDC(NDS)-0833, 2021). A site's number counts its element's sites in the structure's order.", "The gradients are those of the magnetic state, whose order, uneven filling of the orbitals or slight distortion can give a site a gradient or an asymmetry that the structure's symmetry forbids. Where it makes a site's atoms differ, the largest is given. An NQR line leaves out the hyperfine field of that order, which would split it.", "The remaining notes are on the crystal's structure and ground state.", "r²SCAN puts the magnetic metals Cr, Fe and Co too low in energy beside many of their compounds, so one that has been made can seem unstable, most of all where that element is among its competing phases.", "r²SCAN can give a metal moments that are too large, or that the real one lacks, and can choose the wrong order."], "caution": "Some of these results are doubtful; see the notes after them.", "structure": {"cell": {"a": 4.83, "b": 6.363, "c": 8.789, "alpha": 89.24, "beta": 73.76, "gamma": 83.15}, "sites": [["Fe", "1a", 0, 0, 0], ["Fe", "2i", 0.1058, 0.3411, 0.119], ["Fe", "2i", 0.2467, 0.5212, 0.5894], ["Fe", "2i", 0.4426, 0.8435, 0.4222], ["Al", "2i", 0.1187, 0.1875, 0.4759], ["Al", "2i", 0.1812, 0.295, 0.8249], ["Al", "2i", 0.2502, 0.8793, 0.7102], ["Al", "2i", 0.2882, 0.5462, 0.3013], ["Al", "2i", 0.3511, 0.9818, 0.1643], ["Al", "2i", 0.3445, 0.6609, 0.9653]], "relaxed_in": "r²SCAN", "starting_structure": "a calculated one from the Materials Project"}, "values": {"sites": {"Fe1": {"Vzz_1e21_V_per_m2": 1.98, "asymmetry": 0.82}, "Fe2": {"Vzz_1e21_V_per_m2": 2.81, "asymmetry": 0.79}, "Fe3": {"Vzz_1e21_V_per_m2": 3.37, "asymmetry": 0.78}, "Fe4": {"Vzz_1e21_V_per_m2": 1.87, "asymmetry": 0.71}, "Al1": {"Vzz_1e21_V_per_m2": 3.59, "asymmetry": 0.44, "Vzz_axis": "at 86° to its shortest bond (to Fe)", "isotope": "27Al", "quadrupole_coupling_size_MHz": 12.7, "highest_NQR_line_MHz": 3.69}, "Al2": {"Vzz_1e21_V_per_m2": 3.86, "asymmetry": 0.54, "Vzz_axis": "at 84° to its shortest bond (to Fe)", "isotope": "27Al", "quadrupole_coupling_size_MHz": 13.7, "highest_NQR_line_MHz": 3.9}, "Al3": {"Vzz_1e21_V_per_m2": 4.78, "asymmetry": 0.43, "Vzz_axis": "at 85° to its shortest bond (to Fe)", "isotope": "27Al", "quadrupole_coupling_size_MHz": 16.9, "highest_NQR_line_MHz": 4.92}, "Al4": {"Vzz_1e21_V_per_m2": -3.27, "asymmetry": 0.68, "Vzz_axis": "towards a neighbouring Fe", "isotope": "27Al", "quadrupole_coupling_size_MHz": 11.6, "highest_NQR_line_MHz": 3.24}, "Al5": {"Vzz_1e21_V_per_m2": -3.35, "asymmetry": 0.67, "Vzz_axis": "at 21° to its shortest bond (to Fe)", "isotope": "27Al", "quadrupole_coupling_size_MHz": 11.9, "highest_NQR_line_MHz": 3.32}, "Al6": {"Vzz_1e21_V_per_m2": 2.5, "asymmetry": 0.95, "Vzz_axis": "at 61° to its shortest bond (to Fe)", "isotope": "27Al", "quadrupole_coupling_size_MHz": 8.87, "highest_NQR_line_MHz": 2.36}}}, "ground_state": {"method": "r²SCAN", "program": "dft", "energy_above_hull_meV_per_atom": 23, "magnetic_order": "antiferromagnetic"}, "notes_on_the_results": {"notes": ["By Löwdin's projections, Al1's p orbital along the axis of Vzz holds 0.64 electrons, and the two across it 0.85 each on average; Al2's p orbital along the axis of Vzz holds 0.63 electrons, and the two across it 0.86 each on average; Al3's p orbital along the axis of Vzz holds 0.58 electrons, and the two across it 0.86 each on average. These counts move charge from anions to cations, so they compare only between sites with like neighbours, and to about 0.03 electron. In our tests such counts followed large changes of a gradient, but not always those of about 10%.", "At Fe1, Fe2, Fe3 and Fe4, a coarser mesh of k-points may change the gradient by up to a quarter, or by 0.04 × 10²¹ V/m² where it is small.", "Where the asymmetry is near 1, Vzz's sign and axis say little.", "The remaining notes are on the crystal's structure and ground state.", "Against the structure on which the magnetic orders were first compared, the lowest one's relaxation shifts atoms by up to 0.10 Å."]}, "run_times": {"this_property": ["r²SCAN single point with electric field gradients, 2 runs (38 atoms, spin-polarised): 75 s (112 k-points) and 3.2 min (210 k-points) on 16 vCPUs (AMD EPYC).", "r²SCAN single point (38 atoms, 200 k-points, spin-polarised): 3.0 min on 16 vCPUs (AMD EPYC).", "Together these used 2.0 vCPU-hours."]}}